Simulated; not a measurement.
{"formula": "La2Co2AlC", "space_group": "Immm", "property": "Bader charges", "method": {"name": "r²SCAN, with Bader's analysis of the density", "program": "our DFT code", "known_error": "In our tests on over 100 crystals, our DFT code's and VASP's mean charges of an element differed by 0.01 e in the median, and by about 0.3 e at most, in perchlorates, where our DFT code's match a calculation with all the electrons."}, "notes": ["A Bader charge is not an oxidation state: in a salt it's usually smaller, and in an alloy it also counts how the atoms share the space.", "Our own script averages the atoms' charges, and gives any maximum of the density on a bond between two like atoms of a non-metal or metalloid to those atoms.", "Electrons between the atoms, as in an electride, count as an atom's unless the density has a maximum there."], "caution": "The crystal's structure or ground state is in some doubt; see the notes after the results.", "structure": {"cell": {"a": 4.216, "b": 6.024, "c": 9.065}, "sites": [["La", "4i", 0, 0, 0.3109], ["Co", "4g", 0, 0.2056, 0], ["Al", "2b", 0, 0.5, 0.5], ["C", "2d", 0.5, 0, 0.5]], "relaxed_in": "r²SCAN", "starting_structure": "a calculated one, made by putting other elements into a structure from the Materials Project or the Crystallography Open Database and relaxing it with the learned potential PET-OMat"}, "values": {"mean_charges_e": {"La": 1.42, "Co": -1.16, "Al": 0.87, "C": -1.38}, "mean_basin_volumes_Å3": {"La": 23.1, "Co": 20.2, "Al": 15.1, "C": 13.4}}, "ground_state": {"method": "r²SCAN", "program": "our DFT code", "energy_above_hull_meV_per_atom": 0, "magnetic_order": "antiferromagnetic"}, "notes_on_the_results": {"notes": ["The remaining notes are on the crystal's structure and ground state.", "DFT often gives a metal weak moments that the real one lacks, so this one's may not be real."]}, "run_times": {"this_property": ["Our DFT code, r²SCAN single point with Bader charges (12 atoms, 384 k-points, spin-polarised): 85 s on 16 vCPUs (AMD EPYC)."]}}